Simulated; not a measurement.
{"formula": "C20H22F6S2Sb", "space_group": "P-1", "property": "band gap", "method": {"name": "HSE06, without phonons or spin–orbit coupling, but for the values that name the coupling", "program": "dft", "known_error": ""}, "notes": ["Whether the gap is direct is judged in the zone of the magnetic cell, which is twice as large as the crystal's primitive cell and folds its bands.", "That is with the moments along c, and is only an estimate, since a magnet's band edges may be other states in the two methods.", "The remaining notes are on the crystal's structure and ground state.", "r²SCAN+rVV10 can choose the wrong magnetic order, or give one to a crystal that really has none."], "values": {"band_gap_eV": 1.26, "gap_type": "indirect, but nearly direct", "least_direct_gap_eV": 1.28, "band_gap_with_spin_orbit_eV": 1.26}, "structure": {"cell": {"a": 7.299, "b": 8.356, "c": 9.589, "alpha": 100.79, "beta": 112.06, "gamma": 106.64}, "sites": [["C", "2i", 0.0779, 0.4684, 0.5368], ["C", "2i", 0.1125, 0.3224, 0.4685], ["C", "2i", 0.2876, 0.3033, 0.5758], ["C", "2i", 0.2603, 0.5703, 0.2268], ["C", "2i", 0.3922, 0.1753, 0.5655], ["C", "2i", 0.3903, 0.4342, 0.7268], ["C", "2i", 0.3936, 0.0905, 0.6955], ["C", "2i", 0.373, 0.715, 0.3926], ["C", "2i", 0.4185, 0.5774, 0.1539], ["C", "2i", 0.5065, 0.2358, 0.8611], ["Sb", "1a", 0, 0, 0], ["H", "2i", 0.0136, 0.2391, 0.3448], ["H", "2i", 0.125, 0.5912, 0.1445], ["H", "2i", 0.199, 0.4386, 0.2345], ["H", "2i", 0.2289, 0.0119, 0.6679], ["H", "2i", 0.3095, 0.0764, 0.4467], ["H", "2i", 0.288, 0.8033, 0.3939], ["H", "2i", 0.3405, 0.4726, 0.0389], ["H", "2i", 0.3518, 0.7793, 0.059], ["H", "2i", 0.3739, 0.6564, 0.4853], ["H", "2i", 0.3982, 0.2253, 0.9155], ["H", "2i", 0.4764, 0.0002, 0.6951], ["S", "2i", 0.2687, 0.5787, 0.7369], ["F", "2i", 0.0104, 0.1738, 0.8978], ["F", "2i", 0.1548, 0.9135, 0.9059], ["F", "2i", 0.2608, 0.1586, 0.1801]], "relaxed_in": "r²SCAN+rVV10", "starting_structure": "a measured one from the Crystallography Open Database"}, "ground_state": {"method": "r²SCAN+rVV10", "program": "dft", "energy_above_hull_meV_per_atom": 110, "band_gap_eV": 0.75, "band_gap_with_spin_orbit_eV": 0.75, "magnetic_order": "antiferromagnetic", "kind_of_order_is_decided_in_this_method": false}, "notes_on_the_results": {"notes": ["Spin–orbit coupling doesn't change the gap in r²SCAN+rVV10 on this structure, and so is taken not to change HSE06's.", "The remaining notes are on the crystal's structure and ground state.", "The magnetic order is undecided, since the lowest states are too close to rank with confidence. Each spin is spread over several atoms or lies between them. The spin density's absolute value adds up to 1.26 μB per formula unit, and the moments within atomic spheres, without their signs, to 0.38. The state that counts as parallel spins has a net moment of 1.00 μB per formula unit.", "Another opposed order of its spins, which wasn't relaxed, may lie as low, and would have somewhat different moments and bands."]}, "run_times": {"this_property": ["HSE06 single point with band energies (102 atoms, 6 k-points, bands at 6 k-points, spin-polarised): 1.9 min on 32 vCPUs (Intel Xeon)."]}}